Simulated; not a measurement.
{"reaction": "GeMe3Et → GeHMe3 + C2H4", "what": "β-Hydride elimination from Et in ethyltrimethylgermane, in the gas", "ligands": {"Me": "methyl", "Et": "ethyl"}, "about": "Each species is calculated as one uncharged molecule in vacuum, in its lowest form found, whatever its form in a real solid, liquid or vapour. Molecules are chosen to fill series, and some have never been made.", "series": ["β-Hydride elimination from Et in MMe3Et, in the gas", "β-Hydride elimination from X in GeMe3X, in the gas", "β-Hydride elimination from Et in GeEtZ3, in the gas"], "method": {"program": "The DFT code, in Gaussian basis sets, with all electrons and scalar relativity (X2C).", "structures": "Shapes, conformers and spins were searched with the learned potential OrbMol-v2. The lowest few of each spin were then relaxed in PBE0-D3(BJ), which also gave the harmonic vibrations. That used x2c-TZVPPall on C and H, and the energies' basis on other atoms.", "energies": "Single points on those structures, each with a search for lower electronic states, in x2c-TZVPPall (quadruple zeta from K on) with added diffuse functions, and with no counterpoise correction. Open shells are unrestricted, and so is a singlet where that lowers it. Each species has the spin that is lowest in ωB97M-V, which is the main method. ωB97M(2) is a double hybrid.", "CCSD(T)": "On restricted Hartree–Fock orbitals, in x2c-TZVPPall, plus MP2's change on going to x2c-QZVPPall with added diffuse functions. Hf to Hg instead have cc-pwCVTZ-PP and cc-pwCVQZ-PP, with core potentials. The valence is correlated, with any shells just under it, and the rest is frozen. It isn't extrapolated to a complete basis.", "thermal_terms": "An ideal gas at 1 bar, of rigid rotors with PBE0-D3(BJ)'s unscaled harmonic vibrations. The entropy of modes under about 100 cm⁻¹ is damped by Grimme's formula. Only one conformer counts, so entropies and free energies of floppy molecules are rough. All the methods share these terms, and the spin–orbit shift.", "charges_and_bond_orders": "Intrinsic charges and spin populations come from the DFT code's own form of intrinsic atomic orbitals, and bond orders are Wiberg–Mayer indices in similar orbitals.", "spin_orbit_coupling": "Only degenerate radicals' first-order lowering is counted, from their PBE0 orbitals, or for a free atom from the DFT code's built-in PBE atom."}, "check_against_measurements": "This kind of step is unchecked, as the check had no such case. On 16 measured enthalpies of reductive elimination (of H2, CH4, SiH4 or a halogen, mostly from groups 13 and 14), ωB97M-V is off by a mean of 11 kJ/mol (3.7%), and passes the marks that were set beforehand.", "check_of_the_search": "Of 139 random reactions that were searched again, with 2.5 times the effort and other random starts, 0 of 263 species and 2 of 32 saddles came out over 4 kJ/mol lower. The largest fall in a barrier was 41 kJ/mol (13%). The reaction enthalpies moved by a mean of 0.1 kJ/mol (0.04%). That leaves out 1 whose repeat hadn't ended.", "products_less_reactants": {"enthalpy_at_298_K_kJ_per_mol": {"ωB97M-V": 116.2, "PBE0-D3(BJ)": 128.8, "r²SCAN-D4": 119.8, "ωB97M(2)": 118.0, "CCSD(T)": 114.4}, "agreement": "The 5 values agree on its sign. They span 14 kJ/mol, or 12% of ωB97M-V's.", "its_parts_kJ_per_mol": {"ωB97M-V electronic energy": 131.2, "spin–orbit shift": 0.0, "PBE0-D3(BJ) zero-point energy": -16.7, "heating to 298 K": 1.6}, "PBE0-D3(BJ)_entropy_at_298_K_J_per_mol_K": 143, "ωB97M-V_Gibbs_energy_at_1_bar_kJ_per_mol": {"298 K": 73, "500 K": 43, "700 K": 14}, "D3(BJ)_dispersion's_part_of_PBE0's_value_kJ_per_mol": 11.7}, "barrier": {"path": "One step, in the reactant's spin, in which a hydrogen moves from the ligand's β carbon to the centre, through a four-membered ring. No other mechanism was searched, and one may be faster.", "search": "It's the lowest found in 16 tries with the learned potential OrbMol-v2, refined in PBE0-D3(BJ). It was followed downhill to both sides in PBE0-D3(BJ) too.", "check_against_measurements": "This reaction counts as unchecked, as the check had too few cases like it. A check on 9 measured activation energies (of β-hydride elimination from alkyls of B, Al and Ga, and of the decay of SiH4, Si2H6 and GeH4) missed its marks, as only 5 gave a saddle in PBE0. With ωB97M-V added for such saddles, 9 of the same cases give one, and ωB97M-V is off by a mean of 10 kJ/mol (6.3%), and most on Si2H6, whose saddle lies under its products. Its changes between like molecules are 83% off, and too few are clear for a verdict.", "from_the_separate_reactants_to_the_saddle_without_tunnelling": {"enthalpy_at_298_K_kJ_per_mol": {"ωB97M-V": 395.4, "PBE0-D3(BJ)": 385.4, "r²SCAN-D4": 374.5, "ωB97M(2)": 402.5, "CCSD(T)": 400.0}, "agreement": "The 5 values agree on its sign. They span 28 kJ/mol, or 7% of ωB97M-V's.", "its_parts_kJ_per_mol": {"ωB97M-V electronic energy": 414.7, "spin–orbit shift": 0.0, "PBE0-D3(BJ) zero-point energy": -18.5, "heating to 298 K": -0.8}, "PBE0-D3(BJ)_entropy_at_298_K_J_per_mol_K": -7, "ωB97M-V_Gibbs_energy_at_1_bar_kJ_per_mol": {"298 K": 397, "500 K": 399, "700 K": 399}, "D3(BJ)_dispersion's_part_of_PBE0's_value_kJ_per_mol": -2.0}, "saddle_in_PBE0-D3(BJ)": {"imaginary_wavenumber_cm⁻¹": 934, "breaking": [{"bond": "C–H", "length_Å": 1.644, "order": 0.26}, {"bond": "Ge–C", "length_Å": 2.44, "order": 0.26}], "forming": [{"bond": "Ge–H", "length_Å": 1.756, "order": 0.38}], "moving_hydrogen's_intrinsic_charge_e": -0.19, "centre's_intrinsic_charge_e": 1.08, "atoms_Å": "Ge 0.000 0.000 0.000; C 1.295 0.509 -1.381; H 1.185 -0.131 -2.255; H 2.311 0.444 -0.987; H 1.106 1.541 -1.679; C 0.950 0.476 1.686; H 1.260 1.521 1.678; H 0.318 0.296 2.555; H 1.841 -0.158 1.757; C -0.535 -1.859 0.314; H -1.531 -1.870 0.759; H 0.159 -2.339 1.006; H -0.569 -2.405 -0.628; C -2.068 1.237 -0.491; C -1.581 1.714 0.718; H -1.226 0.051 -1.257; H -2.917 0.563 -0.505; H -1.951 1.826 -1.393; H -1.929 1.304 1.656; H -0.947 2.588 0.753"}}, "rates": {"method": "Transition-state theory for this one path, with no tunnelling or recrossing. It's capped where the step or its reverse would outrun the collisions of hard spheres 5 Å across. It's the forward rate alone, in the high-pressure limit, so a small molecule at a reactor's pressure can be far slower, and a surface far faster. The rates aren't checked against measurements, and an error of 10 kJ/mol changes one 8-fold at 300 °C. The methods share their entropies, whose error can be tenfold too, and isn't in the spread.", "200 °C": {"log10_of_the_rate_per_s": {"ωB97M-V": -31.0, "PBE0-D3(BJ)": -29.9, "r²SCAN-D4": -28.7, "ωB97M(2)": -31.8, "CCSD(T)": -31.5}, "spread_across_methods_in_powers_of_ten": 3.1, "in_ωB97M-V": {"set_by": "the saddle", "ΔH_kJ_per_mol": 396, "log10_of_the_prefactor_of_exp(−ΔH/RT)_per_s": 12.7}}, "300 °C": {"log10_of_the_rate_per_s": {"ωB97M-V": -23.3, "PBE0-D3(BJ)": -22.4, "r²SCAN-D4": -21.4, "ωB97M(2)": -23.9, "CCSD(T)": -23.7}, "spread_across_methods_in_powers_of_ten": 2.6, "in_ωB97M-V": {"set_by": "the saddle", "ΔH_kJ_per_mol": 396, "log10_of_the_prefactor_of_exp(−ΔH/RT)_per_s": 12.8}}, "400 °C": {"log10_of_the_rate_per_s": {"ωB97M-V": -17.8, "PBE0-D3(BJ)": -17.1, "r²SCAN-D4": -16.2, "ωB97M(2)": -18.4, "CCSD(T)": -18.2}, "spread_across_methods_in_powers_of_ten": 2.2, "in_ωB97M-V": {"set_by": "the saddle", "ΔH_kJ_per_mol": 396, "log10_of_the_prefactor_of_exp(−ΔH/RT)_per_s": 12.9}}}, "species": [{"species": "GeMe3Et", "name": "ethyltrimethylgermane", "formula": "C5H14Ge", "spin": "singlet", "starts_relaxed": {"by the learned potential": 24, "by DFT, until clearly higher": 2}, "in_PBE0-D3(BJ)": {"bonds_to_the_centre": [{"ligand": "Me", "count": 3, "distances_Å": {"Ge–C": 1.953}, "bond_order": 0.91, "relaxed_force_constant_N_per_m": 254, "ligand's_intrinsic_charge_e": -0.26}, {"ligand": "Et", "count": 1, "distances_Å": {"Ge–C": 1.96}, "bond_order": 0.89, "relaxed_force_constant_N_per_m": 249, "ligand's_intrinsic_charge_e": -0.24}], "angles_degrees": {"C–Ge–C": [109, 110]}, "centre's_charge_e": {"intrinsic": 1.01, "Bader": 1.6}, "dipole_moment_D": 0.1, "highest_filled_level_eV": -7.57, "orbital_gap_eV": 7.31, "zero_point_energy_kJ_per_mol": 459.5, "entropy_at_298_K_J_per_mol_K": 424, "strongest_harmonic_infrared_bands_[cm⁻¹,km/mol]": [[605, 56], [837, 134], [3037, 41], [3051, 46], [3143, 67]], "atoms_Å": "Ge 0.000 0.000 0.000; C 1.136 0.254 -1.569; H 0.585 0.037 -2.485; H 1.999 -0.412 -1.523; H 1.498 1.282 -1.619; C 1.036 0.348 1.618; H 1.410 1.373 1.621; H 0.419 0.205 2.506; H 1.890 -0.329 1.681; C -0.656 -1.840 0.030; H -1.304 -2.001 0.893; H 0.179 -2.540 0.093; H -1.223 -2.065 -0.874; C -2.382 1.064 -1.323; C -1.519 1.236 -0.081; H -1.806 1.229 -2.237; H -2.802 0.057 -1.382; H -3.220 1.766 -1.338; H -2.115 1.091 0.824; H -1.121 2.254 -0.028"}}, {"species": "GeHMe3", "name": "trimethylgermane", "formula": "C3H10Ge", "spin": "singlet", "starts_relaxed": {"by the learned potential": 16, "by DFT, until clearly higher": 1}, "in_PBE0-D3(BJ)": {"bonds_to_the_centre": [{"ligand": "H", "count": 1, "distances_Å": {"Ge–H": 1.539}, "bond_order": 0.93, "relaxed_force_constant_N_per_m": 255, "ligand's_intrinsic_charge_e": -0.12}, {"ligand": "Me", "count": 3, "distances_Å": {"Ge–C": 1.95}, "bond_order": 0.93, "relaxed_force_constant_N_per_m": 259, "ligand's_intrinsic_charge_e": -0.25}], "angles_degrees": {"C–Ge–C": [110], "C–Ge–H": [109]}, "centre's_charge_e": {"intrinsic": 0.86, "Bader": 1.55}, "dipole_moment_D": 0.51, "highest_filled_level_eV": -8.25, "orbital_gap_eV": 8.06, "zero_point_energy_kJ_per_mol": 308.7, "entropy_at_298_K_J_per_mol_K": 348, "strongest_harmonic_infrared_bands_[cm⁻¹,km/mol]": [[601, 93], [845, 185], [863, 59], [2094, 179], [3147, 56]], "atoms_Å": "Ge 0.000 0.000 0.000; H 0.802 0.991 -0.862; C -1.352 0.980 1.007; H -0.884 1.719 1.659; H -1.932 0.293 1.624; H -2.035 1.498 0.332; C -0.859 -1.306 -1.164; H -1.434 -2.017 -0.569; H -0.113 -1.858 -1.738; H -1.536 -0.812 -1.862; C 1.216 -0.905 1.227; H 0.664 -1.613 1.847; H 1.983 -1.451 0.678; H 1.708 -0.184 1.881"}}, {"species": "C2H4", "name": "ethylene", "formula": "C2H4", "smiles": "C=C", "spin": "singlet"}], "run_times": ["search over shapes, conformers and spins, with the learned potential OrbMol-v2, 3 runs (6 to 20 atoms): 14 to 94 s each on 4 vCPUs (AMD EPYC).", "PBE0-D3(BJ) relaxations and vibrations, in the DFT code (20 atoms): 175 s on 8 vCPUs (AMD EPYC).", "single points in four functionals, with PBE0's charges and bond orders, in the DFT code, 2 runs (20 atoms): 86 to 99 s each on 8 vCPUs (AMD EPYC).", "PBE0-D3(BJ) relaxations and vibrations, in the DFT code, 2 runs (6 to 14 atoms): 10 to 91 s each on 4 vCPUs (AMD EPYC).", "single points in four functionals, with PBE0's charges and bond orders, in the DFT code, 2 runs (6 to 14 atoms): 17 to 69 s each on 4 vCPUs (AMD EPYC).", "CCSD(T) in a triple-zeta basis, and MP2 in a quadruple-zeta one, in the DFT code, 3 runs (14 to 20 atoms): 48 to 323 s each on 16 vCPUs (AMD EPYC).", "CCSD(T) in a triple-zeta basis, and MP2 in a quadruple-zeta one, in the DFT code (6 atoms): 5 s on 4 vCPUs (AMD EPYC).", "search for the saddle point, with the learned potential OrbMol-v2 (20 atoms): 364 s on 4 vCPUs (AMD EPYC).", "PBE0-D3(BJ) saddle search and vibrations, in the DFT code (20 atoms): 293 s on 8 vCPUs (AMD EPYC)."]}